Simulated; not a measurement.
{"formula": "Y8CoSn2", "space_group": "C2/m", "property": "electric field gradients and quadrupole couplings", "method": {"name": "r²SCAN", "program": "dft", "known_error": "In our tests on 74 crystals, none a known magnet or with a U, 83 quadrupole couplings lay typically 10% from the measured ones, but small ones can be far off, and in four salts with nearly degenerate d orbitals Fe's Mössbauer splittings were mostly 1.6 to 3 times too large."}, "notes": ["The gradients are for atoms at rest. Vzz is the tensor's principal value of largest size. A coupling is the size of eQVzz/h, for the isotope's tabulated quadrupole moment Q (Stone, IAEA, INDC(NDS)-0833, 2021). A site's number counts its element's sites in the structure's order.", "Spin–orbit coupling is left out, which can move the gradients at and beside Sn. In our tests it moved some heavy elements' by next to nothing, and Bi's in Bi₂Se₃ by over half.", "The gradients are those of the magnetic state, whose order, uneven filling of the orbitals or slight distortion can give a site a gradient or an asymmetry that the structure's symmetry forbids. Where it makes a site's atoms differ, the largest is given. An NQR line leaves out the hyperfine field of that order, which would split it.", "The remaining notes are on the crystal's structure and ground state.", "r²SCAN puts the magnetic metals Cr, Fe and Co too low in energy beside many of their compounds, so one that has been made can seem unstable, most of all where that element is among its competing phases.", "A non-collinear magnetic order, of which none was calculated, may be lower.", "r²SCAN can give a metal moments that are too large, or that the real one lacks, and can choose the wrong order."], "caution": "Some of these results are doubtful; see the notes after them.", "structure": {"cell": {"a": 19.209, "b": 4.683, "c": 7.079, "beta": 96.44}, "sites": [["Y", "4i", 0.0946, 0, 0.5118], ["Y", "4i", 0.1342, 0, 0.0255], ["Y", "4i", 0.2798, 0, 0.6718], ["Y", "4i", 0.4966, 0, 0.2214], ["Co", "2a", 0, 0, 0], ["Sn", "4i", 0.3214, 0, 0.2347]], "relaxed_in": "r²SCAN", "starting_structure": "a calculated one from the Alexandria database"}, "values": {"sites": {"Y1": {"Vzz_1e21_V_per_m2": -2.29, "asymmetry": 0.9}, "Y2": {"Vzz_1e21_V_per_m2": -6.0, "asymmetry": 0.85}, "Y3": {"Vzz_1e21_V_per_m2": 7.54, "asymmetry": 0.69}, "Y4": {"Vzz_1e21_V_per_m2": -5.35, "asymmetry": 0.67}, "Co": {"Vzz_1e21_V_per_m2": 6.05, "asymmetry": 0.03, "Vzz_axis": "along a (towards a neighbouring Y)", "isotope": "59Co", "quadrupole_coupling_size_MHz": 61.5, "highest_NQR_line_MHz": 13.2}, "Sn": {"Vzz_1e21_V_per_m2": 11.1, "asymmetry": 0.77}}}, "ground_state": {"method": "r²SCAN", "program": "dft", "energy_above_hull_meV_per_atom": 107, "magnetic_order": "antiferromagnetic"}, "notes_on_the_results": {"notes": ["By Löwdin's projections, Co's d orbitals hold 7.93 electrons, and dxy + dx²−y² − (dxz + dyz)/2 − dz² is −0.02, with z along the axis of Vzz. These counts move charge from anions to cations, so they compare only between sites with like neighbours, and to about 0.03 electron. A positive imbalance makes Vzz more positive, but uneven p orbitals, which aren't counted, often outweigh it.", "At Y1, Y2, Y3, Y4 and Sn, a coarser mesh of k-points may change the gradient by up to a quarter, or by 0.04 × 10²¹ V/m² where it is small.", "Where the asymmetry is near 1, Vzz's sign and axis say little."]}, "run_times": {"this_property": ["r²SCAN single point with electric field gradients, 2 runs (22 atoms, spin-polarised): 3.6 min (160 k-points) and 17 min (315 k-points) on 16 vCPUs (Intel Xeon).", "r²SCAN single point (22 atoms, 160 k-points, spin-polarised): 11 min on 16 vCPUs (Intel Xeon).", "Together these used 8.5 vCPU-hours."]}}